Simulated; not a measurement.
{"formula": "RuGe", "space_group": "Pm-3m", "property": "orbital make-up of the electronic states", "method": {"name": "r²SCAN, with Löwdin's projections of the states", "program": "our DFT code", "known_error": "In our tests on 61 crystals, our DFT code and VASP agreed within 0.05 eV on a centre and 1 point on a share nine times in ten, but another choice of orbitals often changes a share by 10 to 60% of itself, and typically moves a centre by 0.1 eV, or by 0.3 for an early metal's d and 0.7 for a metal's p."}, "notes": ["Our DFT code projects the states on free atoms' orbitals, made orthogonal by Löwdin's method, and our own script averages over energy, so counts and shares are approximate.", "A shell's centre is the mean energy of the middle 80% of its filled states, over all its element's atoms, and its marks are the means around their 10% and 90% points. Its count includes its share of the bonds, so a formally empty shell has one too.", "Energies are from the Fermi level, and states are counted down to −12 eV, or −17 for Ge 4s and Ge 4p. A shell may have gaps between its marks, so its centre is a mean and needn't be a level. Weight in a distant band can pull a mark far out, and the centre too.", "Densities of states are of both spins, and are converged to about 5%, except beside narrow peaks and in dips. Those at the Fermi level are averaged over about 0.1 eV, so beside a steep edge they take in its tail.", "The rest of the states lies in shells that aren't named, such as most elements' outer s, or in no orbital, as between the atoms. Most metals' empty p shells aren't projected on, so their neighbours' counts and shares take in part of that weight."], "caution": "The crystal's structure or ground state is in some doubt; see the notes after the results.", "structure": {"cell": {"a": 3.009}, "sites": [["Ru", "1a", 0, 0, 0], ["Ge", "1b", 0.5, 0.5, 0.5]], "relaxed_in": "r²SCAN", "starting_structure": "a calculated one from the Open Quantum Materials Database"}, "values": {"filled_shells": {"Ru 4d": {"electrons_per_atom": 7.5, "centre_eV": -3.03, "lower_mark_eV": -6.5, "upper_mark_eV": -1.2}, "Ge 4s": {"electrons_per_atom": 1.3, "centre_eV": -10.04, "lower_mark_eV": -12.2, "upper_mark_eV": -3.8}, "Ge 4p": {"electrons_per_atom": 2.5, "centre_eV": -5.13, "lower_mark_eV": -9.1, "upper_mark_eV": -2.0}}, "states_at_the_fermi_level_per_eV_per_atom": 0.18, "mean_states_per_eV_per_atom_in_ranges_from_the_fermi_level": {"−1.5 to 0 eV": 0.5, "−0.3 to 0 eV": 0.16, "0 to 0.3 eV": 0.2, "0 to 1.5 eV": 0.62}, "shares_at_the_fermi_level_percent": {"Ru 4d": 56, "Ge 4p": 21, "Ge 4s": 15, "the rest": 8}, "states_at_the_fermi_level_per_eV_per_atom_of_its_element": {"Ru 4d": 0.2, "Ge 4s": 0.055, "Ge 4p": 0.077}}, "ground_state": {"method": "r²SCAN", "program": "our DFT code", "energy_above_hull_meV_per_atom": 57, "magnetic_order": "none"}, "notes_on_the_results": {"notes": ["Within 1.5 eV of the Fermi level the density of states, per eV and atom and averaged over about 0.1 eV, is highest (1.40) at +0.90 eV. It stays above half of that from +0.68 to +1.18 eV. Within 1.5 eV of the Fermi level it is lowest (0.15) at −0.20 eV.", "The remaining notes are on the crystal's structure and ground state.", "Another structure of this formula, one from the Materials Project in space group P2_13, lies 50 meV per atom below the crystal."]}, "run_times": {"this_property": ["Our DFT code, r²SCAN single point with density of states (2 atoms, 12×12×12 k-mesh, 22×22×22 k-mesh for the density of states): 7 s on 4 vCPUs (AMD EPYC)."]}}